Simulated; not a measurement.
{"formula": "Y3Cu3Sb4", "space_group": "I-43d", "property": "elastic stiffness", "method": {"name": "r²SCAN, from the stresses under strains of about 1% with the atoms relaxed, at 0 K", "program": "dft", "known_error": "In our tests of r²SCAN on semiconductors and insulators without moments, the bulk modulus was typically 6% from the measured one (167 crystals), and the shear modulus 4%, mostly too high (57)."}, "notes": ["The constants are the independent ones, in Voigt's notation.", "The first three moduli are a polycrystal's, as Hill's means of Reuss's and Voigt's bounds, and they give the sound speeds and the Debye temperature. The hydrostatic bulk modulus is a single crystal's, in the limit of zero pressure. The minimum conductivity is Cahill's estimate of what vibrations alone would carry in the same solid fully disordered, at high temperature, and isn't the crystal's.", "An elastically stable crystal can still have unstable vibrations.", "The values leave out spin–orbit coupling."], "caution": "The crystal's structure or ground state is in some doubt; see the notes after the results.", "values": {"bulk_modulus_GPa": 82.1, "shear_modulus_GPa": 54.4, "young_modulus_GPa": 134, "poisson_ratio": 0.23, "elastically_stable": true, "elastic_constants_GPa": {"C11": 156, "C12": 45.2, "C44": 53.7}, "density_g_per_cm3": 7.16, "hydrostatic_bulk_modulus_GPa": 82.1, "bulk_modulus_bounds_GPa": [82.1, 82.1], "shear_modulus_bounds_GPa": [54.4, 54.4], "universal_anisotropy_index": 0.0, "bulk_over_shear_modulus": 1.51, "young_moduli_along_x_y_z_GPa": [136, 136, 136], "linear_compressibilities_along_x_y_z_per_TPa": [4.06, 4.06, 4.06], "longitudinal_sound_speed_km_per_s": 4.65, "transverse_sound_speed_km_per_s": 2.76, "mean_sound_speed_km_per_s": 3.05, "debye_temperature_K": 325, "minimum_lattice_thermal_conductivity_W_per_m_K": 0.72}, "structure": {"cell": {"a": 9.569}, "sites": [["Y", "12a", 0.375, 0, 0.25], ["Cu", "12b", 0.875, 0, 0.25], ["Sb", "16c", 0.0782, 0.0782, 0.0782]], "relaxed_in": "r²SCAN", "starting_structure": "a calculated one from the Materials Project"}, "ground_state": {"method": "r²SCAN", "program": "dft", "energy_above_hull_meV_per_atom": 8, "magnetic_order": "none"}, "notes_on_the_results": {"notes": ["The remaining notes are on the crystal's structure and ground state.", "In r²SCAN, a gap as narrow as this crystal's is often half the real one, or less."]}, "run_times": {"this_property": ["r²SCAN relaxation in a fixed cell for the elastic constants, 2 runs (20 atoms, 8×8×8 k-mesh, 5 steps): 5.7 to 5.8 min each on 16 vCPUs (AMD EPYC)."]}}